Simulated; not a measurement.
{"formula": "LiTl3Mn2Cl8", "space_group": "P-3m1", "property": "band gap", "method": {"name": "HSE06, without phonons or spin–orbit coupling, but for the values that name the coupling", "program": "dft", "known_error": "In our tests on 44 magnetic insulators of 3d metals, HSE06 missed the measured gap, mostly an edge of absorption, by 0.7 eV on average, and was usually too wide."}, "notes": ["Whether the gap is direct is judged in the zone of the magnetic cell, which is twice as large as the crystal's primitive cell and folds its bands.", "Excitations within a partly filled d shell can absorb light far below this gap.", "That is with the moments along c, and is only an estimate, since a magnet's band edges may be other states in the two methods.", "The remaining notes are on the crystal's structure and ground state.", "r²SCAN+U+rVV10 can choose the wrong magnetic order, or give one to a crystal that really has none."], "values": {"band_gap_eV": 4.84, "gap_type": "indirect, but nearly direct", "least_direct_gap_eV": 4.86, "band_gap_with_spin_orbit_eV": 4.41, "sizes_of_the_largest_moments_within_atomic_spheres_μB": {"Mn": 4.28}}, "structure": {"cell": {"a": 7.008, "c": 8.929}, "sites": [["Li", "1a", 0, 0, 0], ["Tl", "1b", 0, 0, 0.5], ["Tl", "2d", "1/3", "2/3", 0.11], ["Mn", "2d", "1/3", "2/3", 0.7002], ["Cl", "2d", "1/3", "2/3", 0.4422], ["Cl", "6i", 0.1594, 0.8406, 0.8178]], "relaxed_in": "r²SCAN+U+rVV10 (U = 1.7 eV on Mn)", "starting_structure": "a calculated one from the Alexandria database"}, "ground_state": {"method": "r²SCAN+U+rVV10", "program": "dft", "energy_above_hull_meV_per_atom": 79, "band_gap_eV": 4.12, "band_gap_with_spin_orbit_eV": 3.69, "magnetic_order": "antiferromagnetic"}, "notes_on_the_results": {"notes": ["The gap with spin–orbit coupling is HSE06's, less the 0.43 eV that the coupling takes from the gap in r²SCAN+U+rVV10 on this structure."]}, "run_times": {"this_property": ["HSE06 single point with band energies (28 atoms, 8 k-points, bands at 8 k-points, spin-polarised): 2.4 min on 32 vCPUs (Intel Xeon)."]}}